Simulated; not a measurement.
{"conductor": "Al (fcc)", "space_group": "Fm-3m (225)", "shape": "a free-standing (100) film", "atoms_in_the_bare_cut's_repeat": "Al15", "nominal_thickness_nm_at_r²SCAN's_lattice": 2.99, "series": ["The (100) films of Al (fcc)", "Conductors' bare films of about 3 nm in thickness"], "about": "The ballistic conductance counts the channels that are open along the current, with the atoms at rest. It's the most that this perfect periodic structure could pass, with ideal contacts, and isn't a resistivity: a real line conducts far less once it's longer than a mean free path, and roughness can scatter its surface's states most.", "method": "Plane-wave PAW DFT in VASP, in r²SCAN, PBEsol and RPBE, at 450 eV, with the datasets Al, about 15 Å of vacuum and no dipole correction. The structure is r²SCAN's, and in PBEsol and RPBE it's scaled evenly to that method's own bulk volume, without being relaxed again. The self-consistent run, which gives the work function, has a Gaussian smearing of 0.06 eV, and k-points that span 96 Å or more. In its fixed potential we took the bands and their slopes at 1088 k-points in r²SCAN, on a mesh that is 3 times as fine near the Fermi level. Our own script then continued each level linearly across its cell of that mesh, found the chemical potential at 300 K, and averaged the number of open channels over the electrons' energies. The bulk's values are calculated likewise, along the same direction. The nominal thickness is that of a layer that holds the conductor's atoms at the bulk's mean volume for an atom. The excess energy is at 0 K, over as much of the bulk crystal as its atoms make. 1 fΩ m² is 10⁻¹⁵ Ω m², and one quantum is 77.5 µS.", "structure_found_by": "It's a flat cut through the crystal. It keeps r²SCAN's bulk lattice along its plane, in the shortest repeat. PBEsol relaxed all its atoms, both as cut and from a shaken start with no symmetry. The shaken one ended no lower, to within 6 meV, so r²SCAN then relaxed the other. Longer repeats and other packings weren't searched, so it needn't be the lowest form, and a real film might reconstruct or break up. r²SCAN's relaxation has 0.1 eV of smearing, and k-points that span 40 Å or more. With those it also tried a start with parallel moments and one with mixed signs. No moment of 0.1 μB stayed that lowers the cell by 3 meV, so the final runs start with no spin.", "tests": "Our sums gave free electrons' exact conductance within 1% in one, two and three dimensions, but they can miscount at a node or a small gap, usually upwards, unless the mesh there is very fine. Several metals' bulk conductances are within about 1% of those that a second code, our DFT code, gave by another method, and CoSi's and CuAl2's within 3%. A finer mesh moved most tested bulks' by at most about 1%. In seven films, of Cu, Ru, Mo, NiAl, MoP, CoSi and NbAs, a cutoff of 600 eV, 5 Å more vacuum, denser k-points or a finer mesh for the bands moved r²SCAN's conductance by at most 1.1%, its excess energy by 0.4% and its work function by 0.03 eV (0.7%). ", "lab_check": "The conductance hasn't been checked against measurements. The work functions missed our check, on 24 clean faces of ten elements, in films of 1.5 nm or more, against Derry, Kern and Worth's recommended values (as arXiv:1902.07811 quotes them). On average r²SCAN's were 0.28 eV (5.9%) off, PBEsol's 0.20 eV (4.2%) and RPBE's 0.41 eV (8.7%), mostly too low, where our mark was 5%. Their changes between faces were 38 to 43% off, against a mark of 35%, though about 89% had the right sign.", "results": {"r²SCAN": {"ballistic_conductance_along": {"[011]": {"in_quanta_of_2e2_over_h_per_nm_of_width": 49.4, "per_area_of_the_cross_section_per_fOhm_m2": 1.28, "the_bulk's_per_fOhm_m2": 1.37, "over_the_bulk's": 0.931, "quanta_with_the_chemical_potential_shifted_by_eV": {"-0.2": 49.0, "-0.1": 48.8, "+0.1": 49.8, "+0.2": 48.9}, "conductivity_over_the_bulk's_if_all_states_had_one_lifetime": 0.895}, "[001]": {"in_quanta_of_2e2_over_h_per_nm_of_width": 52.7, "per_area_of_the_cross_section_per_fOhm_m2": 1.36, "the_bulk's_per_fOhm_m2": 1.48, "over_the_bulk's": 0.925, "quanta_with_the_chemical_potential_shifted_by_eV": {"-0.2": 51.7, "-0.1": 51.9, "+0.1": 53.2, "+0.2": 52.0}, "conductivity_over_the_bulk's_if_all_states_had_one_lifetime": 0.895}}, "density_of_states_at_the_chemical_potential_per_eV_and_atom_of_the_conductor": 0.344, "the_bulk's_density_of_states": 0.375, "work_function_eV": 4.35, "excess_energy_eV_per_atom": 0.071, "excess_energy_per_nominal_surface_J_m2": 1.07}, "PBEsol": {"lengths_scaled_by": 1.0072, "ballistic_conductance_along": {"[011]": {"in_quanta_of_2e2_over_h_per_nm_of_width": 52.5, "per_area_of_the_cross_section_per_fOhm_m2": 1.35, "the_bulk's_per_fOhm_m2": 1.46, "over_the_bulk's": 0.927, "quanta_with_the_chemical_potential_shifted_by_eV": {"-0.2": 51.3, "-0.1": 52.0, "+0.1": 53.1, "+0.2": 53.3}, "conductivity_over_the_bulk's_if_all_states_had_one_lifetime": 0.879}, "[001]": {"in_quanta_of_2e2_over_h_per_nm_of_width": 55.2, "per_area_of_the_cross_section_per_fOhm_m2": 1.42, "the_bulk's_per_fOhm_m2": 1.55, "over_the_bulk's": 0.917, "quanta_with_the_chemical_potential_shifted_by_eV": {"-0.2": 53.6, "-0.1": 54.6, "+0.1": 55.8, "+0.2": 55.9}, "conductivity_over_the_bulk's_if_all_states_had_one_lifetime": 0.879}}, "density_of_states_at_the_chemical_potential_per_eV_and_atom_of_the_conductor": 0.388, "the_bulk's_density_of_states": 0.405, "work_function_eV": 4.31, "excess_energy_eV_per_atom": 0.073, "excess_energy_per_nominal_surface_J_m2": 1.09}, "RPBE": {"lengths_scaled_by": 1.0187, "ballistic_conductance_along": {"[011]": {"in_quanta_of_2e2_over_h_per_nm_of_width": 52.3, "per_area_of_the_cross_section_per_fOhm_m2": 1.33, "the_bulk's_per_fOhm_m2": 1.44, "over_the_bulk's": 0.921, "quanta_with_the_chemical_potential_shifted_by_eV": {"-0.2": 50.8, "-0.1": 51.9, "+0.1": 53.0, "+0.2": 53.1}, "conductivity_over_the_bulk's_if_all_states_had_one_lifetime": 0.867}, "[001]": {"in_quanta_of_2e2_over_h_per_nm_of_width": 54.8, "per_area_of_the_cross_section_per_fOhm_m2": 1.39, "the_bulk's_per_fOhm_m2": 1.53, "over_the_bulk's": 0.911, "quanta_with_the_chemical_potential_shifted_by_eV": {"-0.2": 53.0, "-0.1": 54.3, "+0.1": 55.7, "+0.2": 55.7}, "conductivity_over_the_bulk's_if_all_states_had_one_lifetime": 0.867}}, "density_of_states_at_the_chemical_potential_per_eV_and_atom_of_the_conductor": 0.399, "the_bulk's_density_of_states": 0.411, "work_function_eV": 4.19, "excess_energy_eV_per_atom": 0.059, "excess_energy_per_nominal_surface_J_m2": 0.86}}, "agreement_on_the_conductance_per_area": {"[011]": {"range_across_methods_as_percent_of_their_mean": 5, "it_is": "below the bulk's in every method"}, "[001]": {"range_across_methods_as_percent_of_their_mean": 4, "it_is": "below the bulk's in every method"}}, "inside_the_film": {"about": "In r²SCAN. The shares of the conductance along [011] weigh each state by its projections on the atoms' spheres, which favour d orbitals.", "layers": 15, "spacings_of_the_top_layers_in_the_bulk_and_here_A": [[1.994, 2.011], [1.994, 2.007], [1.994, 1.985]], "percent_of_the_conductance_by_layer_from_the_top": [["Al", 8.0], ["Al", 6.3], ["Al", 6.8], ["Al", 6.6], ["Al", 6.3], ["Al", 6.4], ["Al", 6.4], ["Al", 6.3], ["Al", 6.4], ["Al", 6.4], ["Al", 6.3], ["Al", 6.6], ["Al", 6.8], ["Al", 6.3], ["Al", 8.0]], "surface_states": {"about": "States with over three quarters of their weight within 5 Å of the outermost atoms. We haven't tested which of them are topological.", "percent_of_the_conductance": 0, "percent_of_the_atoms_that_lie_there": 40}}, "structure_in_r²SCAN": {"repeat_A": [[2.8202, 0.0, 0.0], [0.0, 2.8202, 0.0]], "currents'_directions": {"[011]": [1.0, 0.0, 0.0], "[001]": [0.707, 0.707, 0.0]}, "atoms_A": [["Al", 0.0, 0.0, 7.483], ["Al", 1.41, 1.41, 9.494], ["Al", 0.0, 0.0, 11.501], ["Al", 1.41, 1.41, 13.487], ["Al", 0.0, 0.0, 15.463], ["Al", 1.41, 1.41, 17.462], ["Al", 0.0, 0.0, 19.452], ["Al", 1.41, 1.41, 21.45], ["Al", 0.0, 0.0, 23.448], ["Al", 1.41, 1.41, 25.438], ["Al", 0.0, 0.0, 27.437], ["Al", 1.41, 1.41, 29.413], ["Al", 0.0, 0.0, 31.399], ["Al", 1.41, 1.41, 33.406], ["Al", 0.0, 0.0, 35.417]]}, "run_times": ["r²SCAN relaxation of a bulk crystal, in VASP, 2 runs (1 atoms): 12 to 28 s each on 16 vCPUs (AMD EPYC).", "r²SCAN bands of a bulk crystal, in VASP (1 atoms): 173 s on 16 vCPUs (AMD EPYC).", "PBEsol relaxation of a bulk crystal, in VASP, 2 runs (1 atoms): 6 to 7 s each on 16 vCPUs (AMD EPYC).", "PBEsol bands of a bulk crystal, in VASP (1 atoms): 65 s on 16 vCPUs (AMD EPYC).", "RPBE relaxation of a bulk crystal, in VASP, 2 runs (1 atoms): 6 to 8 s each on 16 vCPUs (AMD EPYC).", "RPBE bands of a bulk crystal, in VASP (1 atoms): 56 s on 16 vCPUs (AMD EPYC).", "PBEsol relaxation of a film, in VASP, 2 runs (15 atoms): 228 to 548 s each on 16 vCPUs (AMD EPYC, Intel Xeon).", "r²SCAN relaxation of a film, in VASP (15 atoms): 731 s on 16 vCPUs (Intel Xeon).", "r²SCAN single point of a film, in VASP, 2 runs (15 atoms): 409 to 602 s each on 16 vCPUs (AMD EPYC, Intel Xeon).", "r²SCAN bands of a film, in VASP (15 atoms): 3,830 s on 16 vCPUs (Intel Xeon).", "r²SCAN single point of a bulk crystal, in VASP (1 atoms): 208 s on 16 vCPUs (Intel Xeon).", "PBEsol bands of a film, in VASP (15 atoms): 1,544 s on 16 vCPUs (Intel Xeon).", "PBEsol single point of a bulk crystal, in VASP (1 atoms): 45 s on 16 vCPUs (AMD EPYC).", "RPBE bands of a film, in VASP (15 atoms): 2,093 s on 16 vCPUs (AMD EPYC).", "RPBE single point of a bulk crystal, in VASP (1 atoms): 91 s on 16 vCPUs (AMD EPYC)."]}